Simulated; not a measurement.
{"formula": "CaAgZn4", "space_group": "F-43m", "property": "optical response and colour of a metal", "method": {"name": "r²SCAN", "program": "dft", "known_error": "In our tests on 21 metals, its reflectance near 633 nm missed the measured one by 4 percentage points in the median, but by 19 to 28 in copper, TiN and AuAl₂, and in an earlier test by 38 in VN."}, "notes": ["The spectrum is that of independent particles, without local fields or spin–orbit coupling. The free electrons' damping isn't calculated, but taken as 0.1 eV. The transitions between bands are smeared by 0.1 eV, and their lifetimes, which would smooth peaks and dips, are left out.", "A reflectance is a flat surface's at normal incidence, and the colour is that of its mirror reflection in daylight. They and ε are means over polarisations. The film is free-standing and has that mean ε, and the sunlight is AM1.5G. The sphere is far smaller than the wavelength, and a value for a range is a mean over photon energy.", "The lowest plasmon is taken as the first energy at which ε₁ rises through zero with an ε₂ under 2, or under 5 if that zero is sharp. The strongest peak of energy loss can lie far higher. Over 8 eV ε₁ often grazes zero, so the plasmon can be many eV wide, and another zero could have counted. Its energy hasn't been tested against measurement."], "values": {"unscreened_plasma_energy_of_free_electrons_eV": 4.76, "lowest_plasmon_eV": 11.5, "interband_onset_eV": null, "reflectance_percent": {"450 nm": 67, "550 nm": 70, "633 nm": 72, "650 nm": 71}, "permittivity_at_633_nm": {"ε1": -18, "ε2": 33}, "interband_ε2": {"0.5 eV": 30, "0.75 eV": 75, "1 eV": 72, "1.25 eV": 33, "1.5 eV": 36, "2 eV": 29, "3 eV": 11, "5 eV": 3.3}, "plasmonic_quality_−ε1/ε2_at_633_nm": 0.57, "colour_CIELAB": {"L*": 87, "a*": 2, "b*": 3, "C*": 3}, "sunlight_absorbed_by_an_opaque_piece_percent": 30, "daylight_through_a_10_nm_film_percent": 18, "absorption_of_a_small_sphere_in_water_um2_per_um3": {"400 to 700 nm": 12, "700 to 1350 nm": 3.5}, "mean_interband_ε2_from_800_to_2500_nm": 52}, "structure": {"cell": {"a": 7.417}, "sites": [["Ca", "4a", 0, 0, 0], ["Ag", "4c", 0.25, 0.25, 0.25], ["Zn", "16e", 0.6242, 0.6242, 0.6242]], "relaxed_in": "r²SCAN", "starting_structure": "a calculated one from the Alexandria database"}, "ground_state": {"method": "r²SCAN", "program": "dft", "energy_above_hull_meV_per_atom": 69, "magnetic_order": "none"}, "notes_on_the_results": {"notes": ["The mean ε₁ first rises through zero at 0.57 eV, but with an ε₂ of 46 that is too damped to count as a plasmon. The lowest zero that is sharp, or has little loss, is the plasmon at 11.50 eV.", "Up to 8 eV, the mean ε₂ of the transitions between bands has a local peak of 96 at 0.9 eV. It is already over 1 at 0.3 eV, the lowest energy that is looked at, so no onset is given. A clear window, in which it stays under 1 just above the plasmon, is looked for only where the plasmon lies under 5 eV.", "The absorption of a small sphere of it in water has no strong, clear peak between 0.5 and 5 eV, but rises to 164 μm² per μm³ by 5 eV. The sphere's plasmon needs ε₁ near −3.5 and a small ε₂."]}, "run_times": {"this_property": ["r²SCAN single point with independent-particle optics (6 atoms, 9×9×9 k-mesh, 76 bands, k·p interpolation between the k-points): 26 s on 4 vCPUs (AMD EPYC)."]}}